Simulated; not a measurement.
{"molecule": "Ru(allyl)(cod)", "what": "The cross section and rate for the ionisation of (allyl)(1,5-cyclooctadiene)ruthenium by electrons, with its polarisability, in the gas", "formula": "C11H17Ru", "ligands": {"allyl": "allyl", "cod": "1,5-cyclooctadiene"}, "about": "Each species is calculated as one molecule in vacuum, in its lowest form found. Molecules are chosen to fill series, and some have never been made.", "series": ["The ions of Ru(allyl)ₙ(cod), in the gas"], "method": {"structure": "The lowest form found of the neutral, a doublet, from starts that the learned potential OrbMol-v2 proposed. It was relaxed in ωB97X-D3(BJ), in PySCF.", "cross_section": "The binary-encounter-Bethe (BEB) model of Kim and Rudd (Phys. Rev. A 50, 3954), a formula with no fitted constant, on the binding and kinetic energies of Hartree–Fock orbitals from PySCF 2.15.1. Those are in def2-TZVP. The level with the largest share (68%) of the orbital that ωB97X-D3(BJ)'s ion lacks is moved to ωB97M-V's vertical ionisation energy, as is any that lies above that, and the others keep Hartree–Fock's energies, which are often too deep. The rates depend strongly on those levels, so they're rougher than the peak. It's the total over all the ions that a collision gives, but leaves out excitation followed by autoionisation. Orbitals of like energies are listed together. Atoms beyond Ne have that basis uncontracted, and SBKJC core potentials, after Huo and Kim (Chem. Phys. Lett. 319, 576). Ionisation from those cores is left out.", "on_G₀W₀'s_levels": "The same sum, on ωB97X-D3(BJ)'s orbitals in that basis, with their binding energies from PySCF's G₀W₀ (density-fitted, by analytic continuation), and with no level moved. Each estimates a band of the photoelectron spectrum, without spin–orbit coupling, though beyond about 20 eV a real band often breaks up into satellites. Levels that DFT puts deeper than 40 eV only keep DFT's energies, and are marked so. A level's make-up is Löwdin's, in the free atoms' orbitals. Each spin has levels of its own, which only roughly stand for the ion's multiplets.", "dipole_and_polarisability": "ωB97M-V without its VV10 term, in PySCF, with all electrons in x2c-TZVPPall and diffuse functions. The polarisability is the electronic part alone, from the dipole in small static fields."}, "checks_against_measurements": ["On 1 measured peak cross section of a transition metal's compound, BEB on Hartree–Fock's levels is off by 0.30 Å² (2.0%), but that is too few to judge. BEB on G₀W₀'s levels is off by 9.7%.", "The rates, and the cross sections away from the peak, aren't checked.", "On 23 measured first photoelectron bands of transition metals' compounds (mostly closed shells), G₀W₀ is off by a mean of 0.25 eV (2.6%) and at most 0.7 eV, which passes the limit of 5% that was set beforehand. Their deeper levels aren't checked.", "On 16 measured polarisabilities (of hydrides, halides, three metallocenes and OsO4), ωB97M-V is off by a mean of 0.31 Å³ (3.6%), which passes the limit of 6% that was set beforehand, as do its trends. It had no case like this one, so this counts as unchecked."], "vertical_ionisation_energy_eV": {"ωB97M-V": 6.77, "PBE0-D3(BJ)": 6.71, "r²SCAN-D4": 6.73, "B2GP-PLYP-D3(BJ)": 6.96}, "Hartree–Fock_orbitals_[binding_eV,kinetic_eV,electrons]": [[8.1, 32.6, 1], [8.3, 38.1, 1], [8.5, 57.9, 1, "moved to the ionisation energy"], [8.9, 54.6, 1], [9.1, 54.0, 2], [9.7, 60.0, 1], [9.8, 42.6, 1], [9.9, 60.9, 1], [10.0, 35.4, 1], [10.3, 58.3, 1], [10.4, 38.0, 2], [11.9, 30.3, 1], [12.1, 35.7, 1], [12.4, 34.8, 4], [13.2, 34.7, 2], [13.5, 30.5, 2], [14.0, 31.0, 5], [14.1, 32.8, 3], [15.4, 32.9, 4], [15.9, 27.8, 4], [16.9, 27.4, 4], [17.3, 27.8, 2], [18.3, 27.3, 2], [19.1, 29.2, 2], [20.3, 31.9, 2], [20.4, 35.1, 2], [22.1, 36.5, 2], [24.5, 37.3, 4], [25.4, 38.4, 2], [28.4, 38.1, 4], [28.8, 39.7, 2], [30.4, 35.3, 2], [56.6, 60.3, 1], [57.7, 59.3, 2], [59.8, 59.5, 3], [84.9, 37.2, 1], [86.9, 37.1, 1], [305.4, 435.9, 22]], "BEB_cross_section_Å²": {"8 eV": 0.133, "10 eV": 0.922, "12 eV": 2.54, "15 eV": 5.86, "20 eV": 12.6, "30 eV": 22.6, "50 eV": 31.0, "70 eV": 32.7, "100 eV": 31.9, "200 eV": 25.3, "500 eV": 14.9, "1000 eV": 9.03}, "its_peak": {"eV": 74, "Å²": 32.8}, "BEB_rate_coefficient_for_Maxwellian_electrons_m³_per_s": {"kT = 2 eV": {"value": 1.4e-15, "with_the_methods'_highest_and_lowest_ionisation_energies": [1.4e-15, 1.4e-15]}, "kT = 3 eV": {"value": 8.9e-15, "with_the_methods'_highest_and_lowest_ionisation_energies": [8.8e-15, 9e-15]}, "kT = 5 eV": {"value": 4.9e-14, "with_the_methods'_highest_and_lowest_ionisation_energies": [4.9e-14, 4.9e-14]}, "kT = 10 eV": {"value": 2.4e-13, "with_the_methods'_highest_and_lowest_ionisation_energies": [2.3e-13, 2.4e-13]}}, "on_G₀W₀'s_levels": {"G₀W₀_levels_[binding_eV,kinetic_eV,electrons,make-up]": [[6.8, 60.5, 1, "79% Ru 4d"], [7.3, 58.0, 1, "67% Ru 4d, 26% C 2p"], [7.4, 49.2, 1, "52% Ru 4d, 43% C 2p"], [7.7, 61.1, 1, "81% Ru 4d"], [7.8, 41.5, 1, "67% C 2p, 28% Ru 4d"], [8.0, 43.0, 1, "60% C 2p, 34% Ru 4d"], [8.0, 54.3, 2, "65% Ru 4d, 29% C 2p"], [8.3, 57.5, 1, "71% Ru 4d, 22% C 2p"], [9.3, 36.6, 2, "80% C 2p"], [9.9, 40.3, 2, "62% C 2p"], [11.2, 34.5, 6, "72% C 2p, 23% H 1s"], [12.1, 35.5, 2, "68% C 2p, 23% H 1s"], [12.4, 32.1, 2, "60% C 2p, 36% H 1s"], [12.8, 32.3, 6, "68% C 2p, 26% H 1s"], [13.0, 32.9, 2, "62% C 2p, 29% H 1s"], [13.7, 34.6, 2, "87% C 2p"], [14.2, 30.3, 4, "70% C 2p, 24% H 1s"], [14.6, 27.9, 2, "67% C 2p, 28% H 1s"], [15.2, 28.1, 4, "69% C 2p, 24% H 1s"], [15.8, 28.5, 2, "62% C 2p, 28% H 1s"], [16.4, 28.9, 2, "54% C 2p, 28% H 1s"], [17.1, 27.2, 2, "56% C 2p, 28% H 1s"], [18.0, 34.2, 4, "41% C 2p, 27% H 1s"], [19.3, 37.4, 2, "41% C 2p, 31% C 2s"], [21.2, 38.3, 4, "47% C 2s, 28% C 2p"], [21.8, 39.2, 2, "46% C 2s, 34% C 2p"], [24.1, 38.9, 4, "63% C 2s"], [24.6, 40.5, 2, "66% C 2s"], [25.7, 35.7, 2, "67% C 2s"], [51.6, 60.1, 4, "98% Ru 4p", "DFT's"], [52.7, 60.0, 2, "98% Ru 4p", "DFT's"], [75.5, 37.4, 2, "94% Ru 4s", "DFT's"], [279.5, 435.5, 22, "99% C 1s", "DFT's"]], "BEB_cross_section_Å²": {"8 eV": 0.277, "10 eV": 1.98, "12 eV": 4.22, "15 eV": 8.88, "20 eV": 17.2, "30 eV": 28.8, "50 eV": 37.5, "70 eV": 38.9, "100 eV": 37.4, "200 eV": 29.3, "500 eV": 17.0, "1000 eV": 10.3}, "its_peak": {"eV": 70, "Å²": 38.9}, "BEB_rate_coefficient_for_Maxwellian_electrons_m³_per_s": {"kT = 2 eV": 2.4e-15, "kT = 3 eV": 1.4e-14, "kT = 5 eV": 7e-14, "kT = 10 eV": 3.1e-13}, "agreement": "Its first level, at 6.82 eV, is 1% above ωB97M-V's vertical ionisation energy without its spin–orbit shift. Its peak is 19% above that on Hartree–Fock's levels, and its rate at kT = 3 eV is 55% above theirs."}, "in_ωB97M-V": {"dipole_moment_D": 0.88, "mean_polarisability_Å³": 24.2}, "atoms_in_ωB97X-D3(BJ)_Å": "Ru 0.000 0.000 0.000; C -0.415 2.117 0.278; C 0.941 1.923 -0.100; C 1.316 1.192 -1.255; H -0.634 2.587 1.241; H -1.165 2.299 -0.504; H 1.707 2.060 0.677; H 2.374 0.971 -1.427; H 0.707 1.282 -2.166; C 0.817 -2.672 1.213; C -0.569 -2.435 1.844; C -1.090 -1.032 1.568; C -1.960 -0.696 0.519; C -2.412 -1.671 -0.554; C -1.269 -2.548 -1.112; C 0.078 -1.832 -1.124; C 1.016 -1.904 -0.078; H 0.990 -3.754 1.055; H 1.596 -2.342 1.920; H -0.503 -2.588 2.933; H -1.294 -3.180 1.483; H -1.073 -0.346 2.424; H -2.611 0.175 0.659; H -3.234 -2.308 -0.178; H -2.843 -1.079 -1.379; H -1.186 -3.484 -0.540; H -1.521 -2.852 -2.140; H 0.469 -1.576 -2.116; H 2.062 -1.704 -0.338", "run_times": ["ωB97X-D3(BJ) relaxations of a neutral species, with its vibrations, and its single points in four functionals and with spin–orbit coupling, and its ions at that structure, its Hartree–Fock orbitals and its dipole in small fields, in PySCF (29 atoms): 3,795 s on 16 vCPUs (AMD EPYC).", "ωB97X-D3(BJ) single points of a neutral and its cation, with the neutral's Hartree–Fock orbitals and G0W0 levels, in PySCF (29 atoms): 915 s on 16 vCPUs (Intel Xeon)."]}